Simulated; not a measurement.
{"series": "ZrI2*, on the clean faces of conductors", "what_changes": "the face", "about": "These values are gathered from the members' own records, and the series may have further members that aren't given here. A pair of members is compared in the methods that have both. The methods disagree on it if two put it in opposite orders, each by more than any stated margin, and it's otherwise too close to tell if one is within that margin. Signs are counted likewise. A percentage is null where the mean size is within the margin. Agreement between methods doesn't show that they're right.", "quantities": [{"quantity": "the energy of Zr(solid) + 2 HI(g) → ZrI2* + H2(g), in eV", "methods_and_checks": ["Plane-wave PAW DFT. rev-vdW-DF2 made the structures and vibrations, from starts that learned potentials proposed, and r²SCAN+rVV10, optB88-vdW and RPBE are single points on those structures. optB88-vdW is close kin to rev-vdW-DF2, so their agreement shows little, and RPBE has no dispersion, so it binds large fragments too weakly. A star marks what is adsorbed. Each fragment is alone in its cell on a clean face, where a film that grows is crowded and rough. Energies are electronic, with no zero-point energy unless they say so. Against 9 binding energies of H, O and small molecules on Ru, Rh and Ir, derived from measurements, the mean absolute error was 0.33 eV (29% of the mean size) in rev-vdW-DF2, 0.49 (43%) in r²SCAN+rVV10, 0.33 (29%) in optB88-vdW and 0.29 (25%) in RPBE. In rev-vdW-DF2, all of them were too strong. RPBE's error is mostly that of NH₃ and two alkanes, which it binds too weakly or not at all. In rev-vdW-DF2, 7 differences between them of over 0.2 eV (0.61 on average) were 25% off, and 100% had the right sign. So rev-vdW-DF2 missed our pass mark (0.2 eV and 25%, with differences under 50% off and 85% right in sign). Trends between faces are barely tested. No measured case had a halogen, a precursor or a large ligand, or was on Mo or a compound. In all 26 whole reactions that were checked against tabulated enthalpies (of metal halides, carbonyls and RuO₄), all four methods put the way from the gaseous precursor to the film too far uphill, by a mean 1.6 to 1.9 eV a molecule (47% to 57% of the mean size). Their spread doesn't show this error, and how it's shared among the steps is unknown."], "members": [{"member": "D0₂₃-ZrAl₃(110)", "rev-vdW-DF2": -4.13, "r²SCAN+rVV10": -4.47, "optB88-vdW": -4.25, "RPBE": -3.62}, {"member": "ZrSi₂(021)", "rev-vdW-DF2": -4.7, "r²SCAN+rVV10": -4.98, "optB88-vdW": -4.74, "RPBE": -3.78}], "agreement": {"margin": 0.05, "all methods but RPBE": {"on_each_member's_sign": {"agree": 2, "disagree": 0}, "on_each_pair's_order": {"agree": 1, "disagree": 0}}, "all methods": {"on_each_member's_sign": {"agree": 2, "disagree": 0}, "on_each_pair's_order": {"agree": 1, "disagree": 0}}, "r²SCAN+rVV10 against rev-vdW-DF2": {"on_each_member's_sign": {"agree": 2, "disagree": 0}, "on_each_pair's_order": {"agree": 1, "disagree": 0}, "mean_difference": -0.31, "mean_absolute_difference_as_percent_of_the_mean_size": 7.0, "mean_absolute_difference_in_changes_between_members_as_percent_of_their_mean_size": 10.5}, "optB88-vdW against rev-vdW-DF2": {"on_each_member's_sign": {"agree": 2, "disagree": 0}, "on_each_pair's_order": {"agree": 1, "disagree": 0}, "mean_difference": -0.08, "mean_absolute_difference_as_percent_of_the_mean_size": 1.8, "mean_absolute_difference_in_changes_between_members_as_percent_of_their_mean_size": 14.0}, "RPBE against rev-vdW-DF2": {"on_each_member's_sign": {"agree": 2, "disagree": 0}, "on_each_pair's_order": {"agree": 1, "disagree": 0}, "mean_difference": 0.715, "mean_absolute_difference_as_percent_of_the_mean_size": 16.2, "mean_absolute_difference_in_changes_between_members_as_percent_of_their_mean_size": 71.9}}}]}